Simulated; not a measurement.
{"formula": "KLiMnSe2", "space_group": "I-4m2", "property": "refractive index and optical absorption", "method": {"name": "r²SCAN by independent particles, moved to HSE06's gap, without excitons, local fields, phonons or spin–orbit coupling", "program": "dft", "known_error": "We have no test on magnets, and in our tests on 54 other crystals with direct gaps over 1.2 eV, it missed the refractive index measured below the gap by 3% on average."}, "notes": ["In a magnet one shift for all transitions is crude, and those within an ion's own shell, which colour many such crystals, are missing.", "The onsets share the error of HSE06's gap. In our tests on eight chalcogenides of divalent manganese, HSE06 missed the measured gap by 0.3 eV on average, and was about 1 eV too narrow in the one oxide.", "The remaining notes are on the crystal's structure and ground state.", "r²SCAN can choose the wrong magnetic order, or give one to a crystal that really has none."], "caution": "Some of these results are doubtful; see the notes after them.", "values": {"refractive_index_at_long_wavelengths": 2.14, "electronic_permittivity": 4.58, "refractive_index_at_589_nm": 2.25, "refractive_index_at_589_nm_by_polarisation": {"across c": 2.29, "along c": 2.17}, "birefringence_at_long_wavelengths": 0.091, "birefringence_at_589_nm": 0.123, "abbe_number": 13, "onset_of_direct_absorption_at_1_per_μm_eV": 3.39, "onset_above_band_gap_eV": 0.39, "onset_of_direct_absorption_at_10_per_μm_eV": 3.73, "direct_absorption_at_589_nm_per_μm": 0, "efficiency_of_an_ideal_solar_cell_0.5_μm_thick_by_direct_absorption_percent": 1.4}, "structure": {"cell": {"a": 4.188, "c": 13.765}, "sites": [["K", "2a", 0, 0, 0], ["Li", "2c", 0, 0.5, 0.25], ["Mn", "2d", 0, 0.5, 0.75], ["Se", "4e", 0, 0, 0.3547]], "relaxed_in": "r²SCAN", "starting_structure": "a calculated one, made by putting other elements into a structure from the Materials Project or the Crystallography Open Database and relaxing it with the learned potential PET-OMat"}, "ground_state": {"method": "r²SCAN", "program": "dft", "energy_above_hull_meV_per_atom": 0, "magnetic_order": "antiferromagnetic"}, "notes_on_the_results": {"notes": ["Every transition is moved up by 0.77 eV, which makes the least direct gap 3.37 eV, as in HSE06. The band gap in HSE06 is 3.01 eV, and without phonons nothing is absorbed between the two.", "The transition across r²SCAN's least direct gap is weak: its Kane energy 2|p|²/m is 0.32 eV, as a mean over polarisations (0.42 across c and 0.11 along c). The first transition at that point whose mean Kane energy is 1 eV or more lies 1.00 eV higher.", "Some polarisation reaches 1 per μm at 3.37 eV, and at 3.47 eV all of them do, a spread of 0.10 eV.", "Up to 10 eV, the mean ε₂, smoothed by 0.1 eV, has peaks of 5.5 at 4.2 eV, 4.6 at 5.6 eV and 6.0 at 7.8 eV.", "Sunlight (AM1.5G) offers 1.8 mA/cm² above the band gap of 3.01 eV, of which a film 500 nm thick on a mirror, with no reflection at its front, absorbs 0.6 by direct transitions. With only the radiative loss of a perfect absorber with that gap, a film's efficiency would be 1.4%. With so indirect a gap a real film also absorbs with a phonon's help, as silicon does, and could be far more efficient.", "The order of its spins splits polarisations that the given structure makes alike, so the spread of the onsets is unsure, and the birefringence may owe something to that order.", "The remaining notes are on the crystal's structure and ground state.", "Without a U, the gap in r²SCAN of a compound with moments on an open d shell can be several times too narrow."]}, "run_times": {"this_property": ["HSE06 single point with band energies (10 atoms, 36 k-points, bands at 5 k-points, spin-polarised): 50 s on 16 vCPUs (Intel Xeon).", "r²SCAN single point with independent-particle optics (10 atoms, 160 k-points, 80-point k-mesh for the optics, 114 bands, k·p interpolation between the k-points, spin-polarised): 2.5 min on 4 vCPUs (Intel Xeon).", "r²SCAN single point with independent-particle optics (10 atoms, 160 k-points, 1 k-point for the optics, 31 empty bands, spin-polarised): 62 s on 4 vCPUs (AMD EPYC).", "Together these used 27 vCPU-minutes."]}}